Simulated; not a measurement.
{"series": "Added F atoms in amorphous In–Ga–Zn oxides with In:Ga = 1:1", "what_changes": "Zn's share of the cations, and the rate of cooling where the members' names differ in it", "about": "These values are gathered from the members' own records, and the series may have further members that aren't given here. A pair of members is compared in the methods that have both. The methods disagree on it if two put it in opposite orders, each by more than any stated margin, and it's otherwise too close to tell if one is within that margin. Signs are counted likewise. A percentage is null where the mean size is within the margin. Agreement between methods doesn't show that they're right.", "quantities": [{"quantity": "the mean over sites of the barrier of the lowest hop found at charge −1 (F moves to another place), in eV", "methods_and_checks": ["Plane-wave PAW DFT in our DFT code, in periodic amorphous cells of about 72 metal atoms that a learned potential quenched and r²SCAN relaxed. r²SCAN found the structures, and the hybrids are single points there. DD-PBE0 has 1/ε∞ of exact exchange, and HISS is a double range-separated hybrid. Each site is an O that was chosen at random, apart from its cell's others. \"HSE06, relaxed\" is no single point, but has each structure converged again in HSE06. At each charge DFT relaxed starting structures about the site. Where a first round of those gave a form of the wanted sort, with an even number of electrons, a learned potential proposed more. The lowest form of that sort was taken, which needn't be the lowest in the cell. Where hops were searched, it then settled, step by step, into any lower minimum that it reaches with its charge kept, either over less than 0.2 eV or, if that minimum is no hop away, by a way no higher than its lowest hop. The film wasn't annealed about it. Only the ion F⁻ was searched, between the film's atoms or in the place of an O that it pushes out. The first starts lay within about 3.5 Å of the chosen O, and were followed wherever they relaxed to. A hop moves the defect by over 1.5 Å, or changes which anions are bonded to each other. It keeps its charge all the way, and in r²SCAN has a barrier back of at least 0.15 eV. Ways on which the charge leaves for a band weren't aimed at, and don't count. A move of under 2.5 Å counts only if the ion both loses a metal and gains one. Changing places with an O was hardly searched. A hop may only cross the void that it's in, and leaving that can take several times as much, so the lowest doesn't show how mobile it is. A hop's barrier is r²SCAN's highest saddle over the start, with no zero-point energy or correction for images. Where it has several, those within 0.1 eV of that one were tested too, and some lower ones, as where its prefactor is large. Its rate adds the waiting time over any of them that lengthens the wait by a quarter or more in some method. An untested one may still be the slowest. A rate is along that one way, and counts no time in any minimum but the start. A hop's end may fall further. A single hop may be undone, so these aren't the activation energies of diffusion. A hop is a site's lowest of its sort in r²SCAN, even where the defect would sooner ionise. A site has no value where none of that sort was converged, and may have none where its search suggests a lower one, so those that have one needn't be typical. Nor has it one in a method in which the hop is shallow, with a filled level at its start or a counted saddle over the conduction edge or within 0.3 eV of it. Of a site's hops that end with the same sort of bonds among anions, only the lowest counts, and none does where a lower way was left unjoined. Two sites that lead to one form and hop count once. The methods share their sites, so they can agree on a difference that is only the sites' scatter. At 14 sites of seven such defects in two compositions, r²SCAN's search was repeated with about twice the starts and paths. Two, of F and Cl in an O's place, found lower starts and hadn't ended. Of the others' 14 lowest barriers, eight stayed within 0.05 eV, and six fell, by 3 to 23%, so a lower hop is often missed. Converged again in cells four times as large, in r²SCAN at the lower cutoff, 13 barriers moved by 0.06 eV (root mean square; 4% of their mean), and one of them by about 20%. Another, which moves 26 atoms, didn't converge there. At the same structures, 94 r²SCAN barriers, none of them O₂'s, differed in VASP by 0.05 eV (root mean square; 4% of their mean), and the oxide ion's by 9%. Against the RPA at the same structures, 131 barriers of F, Cl, N₂ and the oxide ion differed by 8% in r²SCAN, 4% in HSE06, 5% in DD-PBE0 and 14% in HISS (root mean squares, over their mean of 1.3 eV). These defects' prefactors weren't tested, and nor was the harmonic approximation. We know of no measured barrier or rate that is surely this defect's, so these values are unchecked."], "members": [{"member": "In:Ga:Zn = 1:1:0, cooled at 10 K/ps", "note": "Over 15 of 16 sites, with a standard error of about 0.07.", "r²SCAN": 0.99, "HSE06": 1.0, "DD-PBE0": 1.01, "HISS": 1.06, "HSE06, relaxed": 1.01}, {"member": "In:Ga:Zn = 2:2:1, cooled at 10 K/ps", "note": "Over 14 of 16 sites, with a standard error of about 0.13.", "r²SCAN": 0.8, "HSE06": 0.81, "DD-PBE0": 0.82, "HISS": 0.89, "HSE06, relaxed": 0.82}, {"member": "In:Ga:Zn = 1:1:1, cooled at 10 K/ps", "note": "Over 25 of 32 sites, with a standard error of about 0.08.", "r²SCAN": 0.97, "HSE06": 1.01, "DD-PBE0": 1.02, "HISS": 1.09, "HSE06, relaxed": 1.01}, {"member": "In:Ga:Zn = 1:1:2, cooled at 30 K/ps", "note": "Over 13 of 16 sites, with a standard error of about 0.10.", "r²SCAN": 1.08, "HSE06": 1.09, "DD-PBE0": 1.1, "HISS": 1.11, "HSE06, relaxed": 1.09}, {"member": "In:Ga:Zn = 1:1:4, cooled at 10 K/ps", "note": "Over 10 of 12 sites, with a standard error of about 0.10.", "r²SCAN": 0.79, "HSE06": 0.8, "DD-PBE0": 0.8, "HISS": 0.84, "HSE06, relaxed": 0.8}], "agreement": {"margin": 0.18, "all methods": {"on_each_member's_sign": {"agree": 5, "disagree": 0}, "on_each_pair's_order": {"agree": 3, "disagree": 0, "too_close_to_tell": 7}}, "HSE06 against r²SCAN": {"on_each_member's_sign": {"agree": 5, "disagree": 0}, "on_each_pair's_order": {"agree": 4, "disagree": 0, "too_close_to_tell": 6}, "mean_difference": 0.016, "mean_absolute_difference_as_percent_of_the_mean_size": 1.7, "mean_absolute_difference_in_changes_between_members_as_percent_of_their_mean_size": null}, "DD-PBE0 against r²SCAN": {"on_each_member's_sign": {"agree": 5, "disagree": 0}, "on_each_pair's_order": {"agree": 4, "disagree": 0, "too_close_to_tell": 6}, "mean_difference": 0.024, "mean_absolute_difference_as_percent_of_the_mean_size": 2.6, "mean_absolute_difference_in_changes_between_members_as_percent_of_their_mean_size": null}, "HISS against r²SCAN": {"on_each_member's_sign": {"agree": 5, "disagree": 0}, "on_each_pair's_order": {"agree": 3, "disagree": 0, "too_close_to_tell": 7}, "mean_difference": 0.072, "mean_absolute_difference_as_percent_of_the_mean_size": 7.8, "mean_absolute_difference_in_changes_between_members_as_percent_of_their_mean_size": null}, "HSE06, relaxed against r²SCAN": {"on_each_member's_sign": {"agree": 5, "disagree": 0}, "on_each_pair's_order": {"agree": 4, "disagree": 0, "too_close_to_tell": 6}, "mean_difference": 0.02, "mean_absolute_difference_as_percent_of_the_mean_size": 2.2, "mean_absolute_difference_in_changes_between_members_as_percent_of_their_mean_size": null}}}, {"quantity": "the mean over sites of log10 of the rate per second of the lowest hop found at charge −1 (F moves to another place), at 400 °C", "methods_and_checks": ["Plane-wave PAW DFT in our DFT code, in periodic amorphous cells of about 72 metal atoms that a learned potential quenched and r²SCAN relaxed. r²SCAN found the structures, and the hybrids are single points there. DD-PBE0 has 1/ε∞ of exact exchange, and HISS is a double range-separated hybrid. Each site is an O that was chosen at random, apart from its cell's others. \"HSE06, relaxed\" is no single point, but has each structure converged again in HSE06. At each charge DFT relaxed starting structures about the site. Where a first round of those gave a form of the wanted sort, with an even number of electrons, a learned potential proposed more. The lowest form of that sort was taken, which needn't be the lowest in the cell. Where hops were searched, it then settled, step by step, into any lower minimum that it reaches with its charge kept, either over less than 0.2 eV or, if that minimum is no hop away, by a way no higher than its lowest hop. The film wasn't annealed about it. Only the ion F⁻ was searched, between the film's atoms or in the place of an O that it pushes out. The first starts lay within about 3.5 Å of the chosen O, and were followed wherever they relaxed to. A hop moves the defect by over 1.5 Å, or changes which anions are bonded to each other. It keeps its charge all the way, and in r²SCAN has a barrier back of at least 0.15 eV. Ways on which the charge leaves for a band weren't aimed at, and don't count. A move of under 2.5 Å counts only if the ion both loses a metal and gains one. Changing places with an O was hardly searched. A hop may only cross the void that it's in, and leaving that can take several times as much, so the lowest doesn't show how mobile it is. A hop's barrier is r²SCAN's highest saddle over the start, with no zero-point energy or correction for images. Where it has several, those within 0.1 eV of that one were tested too, and some lower ones, as where its prefactor is large. Its rate adds the waiting time over any of them that lengthens the wait by a quarter or more in some method. An untested one may still be the slowest. A rate is along that one way, and counts no time in any minimum but the start. A hop's end may fall further. A single hop may be undone, so these aren't the activation energies of diffusion. A hop is a site's lowest of its sort in r²SCAN, even where the defect would sooner ionise. A site has no value where none of that sort was converged, and may have none where its search suggests a lower one, so those that have one needn't be typical. Nor has it one in a method in which the hop is shallow, with a filled level at its start or a counted saddle over the conduction edge or within 0.3 eV of it. Of a site's hops that end with the same sort of bonds among anions, only the lowest counts, and none does where a lower way was left unjoined. Rates are from harmonic transition-state theory with quantum modes and no thermal expansion, times Skodje and Truhlar's tunnelling factor for a parabolic barrier. A prefactor is one saddle's rate divided by exp(−barrier/kT), so it includes the zero-point energy, which the barrier leaves out. Every method's rate has r²SCAN's prefactor, in which any other mode within 15 cm⁻¹ of zero counts as 15. Two sites that lead to one form and hop count once. The methods share their sites, so they can agree on a difference that is only the sites' scatter. At 14 sites of seven such defects in two compositions, r²SCAN's search was repeated with about twice the starts and paths. Two, of F and Cl in an O's place, found lower starts and hadn't ended. Of the others' 14 lowest barriers, eight stayed within 0.05 eV, and six fell, by 3 to 23%, so a lower hop is often missed. Converged again in cells four times as large, in r²SCAN at the lower cutoff, 13 barriers moved by 0.06 eV (root mean square; 4% of their mean), and one of them by about 20%. Another, which moves 26 atoms, didn't converge there. At the same structures, 94 r²SCAN barriers, none of them O₂'s, differed in VASP by 0.05 eV (root mean square; 4% of their mean), and the oxide ion's by 9%. Against the RPA at the same structures, 131 barriers of F, Cl, N₂ and the oxide ion differed by 8% in r²SCAN, 4% in HSE06, 5% in DD-PBE0 and 14% in HISS (root mean squares, over their mean of 1.3 eV). These defects' prefactors weren't tested, and nor was the harmonic approximation. We know of no measured barrier or rate that is surely this defect's, so these values are unchecked."], "members": [{"member": "In:Ga:Zn = 1:1:0, cooled at 10 K/ps", "note": "Over 15 of 16 sites, with a standard error of about 0.50.", "r²SCAN": 5.4, "HSE06": 5.3, "DD-PBE0": 5.2, "HISS": 4.9, "HSE06, relaxed": 5.3}, {"member": "In:Ga:Zn = 2:2:1, cooled at 10 K/ps", "note": "Over 13 of 16 sites, with a standard error of about 1.01.", "r²SCAN": 6.6, "HSE06": 6.6, "DD-PBE0": 6.5, "HISS": 5.9, "HSE06, relaxed": 6.6}, {"member": "In:Ga:Zn = 1:1:1, cooled at 10 K/ps", "note": "Over 24 of 32 sites, with a standard error of about 0.62.", "r²SCAN": 5.6, "HSE06": 5.2, "DD-PBE0": 5.1, "HISS": 4.6, "HSE06, relaxed": 5.2}, {"member": "In:Ga:Zn = 1:1:2, cooled at 30 K/ps", "note": "Over 13 of 16 sites, with a standard error of about 0.72.", "r²SCAN": 4.6, "HSE06": 4.5, "DD-PBE0": 4.5, "HISS": 4.4, "HSE06, relaxed": 4.5}, {"member": "In:Ga:Zn = 1:1:4, cooled at 10 K/ps", "note": "Over 10 of 12 sites, with a standard error of about 0.85.", "r²SCAN": 6.7, "HSE06": 6.6, "DD-PBE0": 6.6, "HISS": 6.3, "HSE06, relaxed": 6.6}], "agreement": {"margin": 1.43, "all methods": {"on_each_member's_sign": {"agree": 5, "disagree": 0}, "on_each_pair's_order": {"agree": 2, "disagree": 0, "too_close_to_tell": 8}}, "HSE06 against r²SCAN": {"on_each_member's_sign": {"agree": 5, "disagree": 0}, "on_each_pair's_order": {"agree": 2, "disagree": 0, "too_close_to_tell": 8}, "mean_difference": -0.14, "mean_absolute_difference_as_percent_of_the_mean_size": 2.4, "mean_absolute_difference_in_changes_between_members_as_percent_of_their_mean_size": null}, "DD-PBE0 against r²SCAN": {"on_each_member's_sign": {"agree": 5, "disagree": 0}, "on_each_pair's_order": {"agree": 2, "disagree": 0, "too_close_to_tell": 8}, "mean_difference": -0.2, "mean_absolute_difference_as_percent_of_the_mean_size": 3.5, "mean_absolute_difference_in_changes_between_members_as_percent_of_their_mean_size": null}, "HISS against r²SCAN": {"on_each_member's_sign": {"agree": 5, "disagree": 0}, "on_each_pair's_order": {"agree": 2, "disagree": 0, "too_close_to_tell": 8}, "mean_difference": -0.56, "mean_absolute_difference_as_percent_of_the_mean_size": 9.7, "mean_absolute_difference_in_changes_between_members_as_percent_of_their_mean_size": null}, "HSE06, relaxed against r²SCAN": {"on_each_member's_sign": {"agree": 5, "disagree": 0}, "on_each_pair's_order": {"agree": 2, "disagree": 0, "too_close_to_tell": 8}, "mean_difference": -0.14, "mean_absolute_difference_as_percent_of_the_mean_size": 2.4, "mean_absolute_difference_in_changes_between_members_as_percent_of_their_mean_size": null}}}, {"quantity": "the mean over sites of the formation energy at charge −1, in eV", "methods_and_checks": ["Plane-wave PAW DFT in our DFT code, in periodic amorphous cells of about 72 metal atoms that a learned potential quenched and r²SCAN relaxed. r²SCAN found the structures, and the hybrids are single points there. DD-PBE0 has 1/ε∞ of exact exchange, and HISS is a double range-separated hybrid. Each site is an O that was chosen at random, apart from its cell's others. \"HSE06, relaxed\" is no single point, but has each structure converged again in HSE06. At each charge DFT relaxed starting structures about the site. Where a first round of those gave a form of the wanted sort, with an even number of electrons, a learned potential proposed more. The lowest form of that sort was taken, which needn't be the lowest in the cell. Where hops were searched, it then settled, step by step, into any lower minimum that it reaches with its charge kept, either over less than 0.2 eV or, if that minimum is no hop away, by a way no higher than its lowest hop. The film wasn't annealed about it. Only the ion F⁻ was searched, between the film's atoms or in the place of an O that it pushes out. The first starts lay within about 3.5 Å of the chosen O, and were followed wherever they relaxed to. A formation energy has the Fermi level at the same method's conduction edge, counts F from ½F₂ at rest, and has Kumagai and Oba's correction for a charge's images. A site that has no such form, as one that traps nothing, has no value. Two sites that lead to one form count once. The methods share their sites, so they can agree on a difference that is only the sites' scatter. At 30 sites of ten such defects in three compositions, r²SCAN's search was repeated with up to twice the starts and other random shakes. Of their 55 forms, 51 kept their energy within 0.05 eV. The other four differed by 0.3 to 0.5 eV (20 to 35% of r²SCAN's mean gap), two each way, so a search can miss a lower form. In cells four times as large, relaxed again in r²SCAN at the lower cutoff and with no new search, 55 formation energies moved by 0.13 eV, and 39 levels by 0.12 (root mean squares; both about 9% of that gap). Those of charged added O, of two holes and of two trapped electrons moved by up to 0.5. At the same structures, 16 r²SCAN levels differed in VASP by 0.04 eV, and 47 formation energies by 0.08 (root mean squares; 3 and 6% of that gap). No energy or level of this defect in an amorphous film was compared with a measurement, so those and their trends with composition are unchecked. In crystals, the enthalpies of making ZnF₂ and GaF₃ from their metals' oxides and F₂, with O₂ given off, were compared with measured ones, at 298 K and with r²SCAN's harmonic modes. HSE06's were 2.5% off (0.05 eV for each F; a root mean square), within our bar of 0.2 eV, r²SCAN's and DD-PBE0's 3%, and HISS's 6%. HSE06's gap of amorphous InGaZnO₄ is 21% under measured ones, and DD-PBE0's and HISS's are 8 to 9% over."], "members": [{"member": "In:Ga:Zn = 1:1:0, cooled at 10 K/ps", "note": "Over 16 of 16 sites, with a standard error of about 0.04. Hops were searched at 16 sites, which lets a form settle lower.", "r²SCAN": -3.06, "HSE06": -2.97, "DD-PBE0": -3.41, "HISS": -3.59, "HSE06, relaxed": -3.02}, {"member": "In:Ga:Zn = 2:2:1, cooled at 10 K/ps", "note": "Over 15 of 16 sites, with a standard error of about 0.09. Hops were searched at 16 sites, which lets a form settle lower.", "r²SCAN": -3.29, "HSE06": -3.24, "DD-PBE0": -3.7, "HISS": -3.9, "HSE06, relaxed": -3.28}, {"member": "In:Ga:Zn = 1:1:1, cooled at 10 K/ps", "note": "Over 25 of 32 sites, with a standard error of about 0.05. Hops were searched at 30 sites, which lets a form settle lower.", "r²SCAN": -3.17, "HSE06": -3.16, "DD-PBE0": -3.61, "HISS": -3.82, "HSE06, relaxed": -3.19}, {"member": "In:Ga:Zn = 1:1:2, cooled at 30 K/ps", "note": "Over 15 of 16 sites, with a standard error of about 0.08. Hops were searched at 15 sites, which lets a form settle lower.", "r²SCAN": -3.24, "HSE06": -3.22, "DD-PBE0": -3.68, "HISS": -3.84, "HSE06, relaxed": -3.24}, {"member": "In:Ga:Zn = 1:1:4, cooled at 10 K/ps", "note": "Over 11 of 12 sites, with a standard error of about 0.07. Hops were searched at 11 sites, which lets a form settle lower.", "r²SCAN": -3.2, "HSE06": -3.2, "DD-PBE0": -3.63, "HISS": -3.83, "HSE06, relaxed": -3.22}], "agreement": {"margin": 0.12, "all methods": {"on_each_member's_sign": {"agree": 5, "disagree": 0}, "on_each_pair's_order": {"agree": 3, "disagree": 0, "too_close_to_tell": 7}}, "HSE06 against r²SCAN": {"on_each_member's_sign": {"agree": 5, "disagree": 0}, "on_each_pair's_order": {"agree": 3, "disagree": 0, "too_close_to_tell": 7}, "mean_difference": 0.034, "mean_absolute_difference_as_percent_of_the_mean_size": 1.1, "mean_absolute_difference_in_changes_between_members_as_percent_of_their_mean_size": null}, "DD-PBE0 against r²SCAN": {"on_each_member's_sign": {"agree": 5, "disagree": 0}, "on_each_pair's_order": {"agree": 3, "disagree": 0, "too_close_to_tell": 7}, "mean_difference": -0.414, "mean_absolute_difference_as_percent_of_the_mean_size": 13.0, "mean_absolute_difference_in_changes_between_members_as_percent_of_their_mean_size": null}, "HISS against r²SCAN": {"on_each_member's_sign": {"agree": 5, "disagree": 0}, "on_each_pair's_order": {"agree": 3, "disagree": 0, "too_close_to_tell": 7}, "mean_difference": -0.604, "mean_absolute_difference_as_percent_of_the_mean_size": 18.9, "mean_absolute_difference_in_changes_between_members_as_percent_of_their_mean_size": null}, "HSE06, relaxed against r²SCAN": {"on_each_member's_sign": {"agree": 5, "disagree": 0}, "on_each_pair's_order": {"agree": 3, "disagree": 0, "too_close_to_tell": 7}, "mean_difference": 0.002, "mean_absolute_difference_as_percent_of_the_mean_size": 0.6, "mean_absolute_difference_in_changes_between_members_as_percent_of_their_mean_size": null}}}]}